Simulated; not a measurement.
{"property": "binding of a point defect to a dislocation", "host": "GaN", "host_structure": "wurtzite", "dislocation": "threading mixed (a+c) dislocation", "burgers_vector": "1/3⟨11-23⟩, 6.08 Å long", "line": "[0001]", "glide_plane": "{1-100}", "form": "a bonding from a further search, split or spread over 8 Å", "defect": "In in place of Ga", "series": ["Substitutes for Ga, and its vacancy, at the threading mixed (a+c) dislocation in GaN, by defect", "In in place of Ga at the dislocations of GaN, by dislocation"], "definition": "The defect's energy in the perfect crystal less that at its best place found at the core, each over the same cell without it, so that a positive value means attraction. The defect is defined by the atoms added and removed, and may take any shape. The main value has the Fermi level at the middle of each method's own gap, and on each side the charge that HSE06 makes stable there, among those found. The cores' own bands keep their filling.", "cell": "A periodic cell of 672 atoms, 10.4 Å long along the line, has two straight dislocations of opposite sign. Each lies 17 Å from the nearest other, and the cell was strained to cancel its mean stress, except along the line. One dislocation takes the defect.", "method": "Plane-wave PAW DFT in our DFT code, at 0 K, with no vibrations or spin–orbit coupling. Every run has a cutoff of 330 eV (the middle of its fade, and below the program's default for many elements) and Gaussian smearing of 0.01 eV. r²SCAN relaxed the structures, at its own lattice. The values in HSE06 and a dielectric-dependent r²SCAN hybrid (18.4% exact exchange, which is 1/ε∞ in r²SCAN) are single points on those. Each supercell's energy follows our DFT code's search for lower electronic states, magnetic ones included. The reference is a perfect supercell of 672 atoms with the same length along the line. Forces are under 0.02 eV/Å, at the k-point (¼, ¼, ¼). Charged cells have Kumagai and Oba's correction, with r²SCAN's static permittivity (a mean of 9.9), and the two cells are aligned by the potential at the atoms farthest from the cores. A charge counts only where our own test finds its carriers bound to the defect, and not spread through the cell or along a core. A carrier that only a hybrid's own relaxation would trap is missed.", "search": "At the core the learned potential PET-MAD made 64 relaxations, from unlike sites and from random leaps. At each charge of the main search another learned potential relaxed 44 starts. DFT relaxed 15 structures: the lowest of those and some sites picked for their strain or bonding, and at other charges its own lowest and some with a bond opened. The perfect crystal was searched likewise, with 3 in DFT.", "known_errors": "This kind of calculation missed its small check against measurements. In Si, r²SCAN binds neutral O 44% and neutral B 90% more strongly than measured, and neutral Au 53% more weakly, though measurements average over sites. A weaker check of sites, mostly against images of nitride alloys, passed with 9 of 10: in eight cases in GaN, AlN and diamond (four from one experiment) r²SCAN puts the solute on the observed side of the core, as its size alone would, and in GaN it picks the dislocation that gathers more Al, but not the one that gathers more Mg. Binding energies in other hosts, and the charge levels, are unchecked. In 15 repeats, a cell with 1.8 times the atoms changed r²SCAN's binding by 0.025 eV (3%) on average, and by up to 0.08 eV (20%) for a charged dopant in GaAs. In 5, a longer line changed it by 0.016 eV (1%) on average. In 29 random cases, two searches from different seeds, one twice as wide and neither with exchanges of atoms, gave main values within 0.05 eV in 25. For a vacancy and an interstitial in SiC they differed by 0.6 and 0.7 eV (19 and 66%). In 6 cases the energy at some charge differed by over 0.1 eV, so the other charges and the levels are less sure. On 67 bindings in 14 semiconductors, r²SCAN in VASP differed by 0.024 eV (2%) on average, and at most by 0.18 eV (43%), for Cu in InP. That leaves out five in which VASP ended in another spin state, and those in which it gave no value. In 58 tests of r²SCAN, PBEsol and RPBE on small cells, these settings gave forces within 0.5% of those at 600 eV with the default cores.", "charge": {"at_the_core": 0, "in_the_perfect_crystal": 0}, "binding_energy_eV": {"r²SCAN": 1.13, "HSE06": 1.1, "dielectric-dependent r²SCAN hybrid": 1.18}, "by_charge": {"+2": {"r²SCAN at the core": "leaves holes in a band", "r²SCAN in the perfect crystal": "leaves holes in a band"}, "+1": {"r²SCAN at the core": "leaves holes in a band", "r²SCAN in the perfect crystal": "not calculated"}, "0": {"r²SCAN at the core": "4 N at 2.18–2.28 Å, 0.0 μB", "r²SCAN in the perfect crystal": "4 N at 2.11–2.12 Å, 0.0 μB", "binding_eV": {"r²SCAN": 1.13, "HSE06": 1.1}}, "−1": {"r²SCAN at the core": "4 N + 1 Ga at 2.21–2.70 Å, 1.0 μB, but not stable while the clean core is neutral, so the core itself may hold these carriers", "r²SCAN in the perfect crystal": "not calculated"}, "−2": {"r²SCAN at the core": "4 N + 1 Ga at 2.23–2.54 Å, 0.0 μB, but not stable while the clean core is neutral, so the core itself may hold these carriers", "r²SCAN in the perfect crystal": "leaves electrons in a band"}}, "charge_levels": {"about": "Transitions between the charges that count, in eV above the perfect crystal's valence edge, so with no shallow, hydrogen-like ones. HSE06 has only the charges that r²SCAN makes stable in or near its gap, at the core or in the crystal. The core's are given only within the window in which the clean core stays neutral, as judged by the clean array's bands and by opening or forming a bond to trap two carriers, with like trials of one.", "r²SCAN": {"crystal's_gap": 2.37, "in_the_perfect_crystal": "none found", "at_the_core": "none found"}, "HSE06": {"crystal's_gap": 3.21, "in_the_perfect_crystal": "none found", "at_the_core": "none found"}}, "by_place": {"about": "r²SCAN's binding at each unlike place that it relaxed, with the charge 0 there and in the perfect crystal.", "columns": ["x from the core's middle (Å)", "y", "the clean site's volume (% over the crystal's)", "nearest atoms", "binding (eV)"], "rows": [[0.3, -3.8, 16.0, "4 N at 2.18–2.28 Å", 1.13], [-1.3, -3.0, 9.9, "4 N at 2.16–2.24 Å", 0.98], [2.0, -3.1, 10.3, "4 N at 2.14–2.26 Å", 0.81], [-9.2, 9.7, 0.1, "4 N at 2.11–2.12 Å", 0.02, "between the dislocations"], [1.8, 5.1, -7.8, "4 N at 2.09–2.12 Å", -0.24]]}, "structures_in_r²SCAN": {"about": "Of the main states. Atoms are given in Å from the guest, with z along the line, and at the core y normal to {1-100}. The crystal's nearest neighbours are 1.95 Å apart. A Löwdin charge depends on its basis, and suits only a comparison of the two places.", "clean_core": {"period_ang": 5.18, "in_5.18_ang_of_line": {"rings_of_3_4_5_or_7_atoms": {"4": 2}, "atoms_without_their_four_usual_neighbours": {"Ga bonded to 3 N": 2, "N bonded to 3 Ga": 2}}, "shortest_and_longest_bonds_ang": {"Ga–N": [1.84, 2.31]}, "least_and_greatest_bond_angle_deg": [81, 143]}, "at_the_core": {"ang_from_the_core's_middle": 3.8, "side": "away from the extra half-plane (stretched)", "clean_site's_Voronoi_volume_percent_over_the_crystal's": 16.0, "clean_site's_neighbours": {"N": 3}, "electron's_potential_energy_at_the_clean_site_over_the_far_atoms'_eV": -0.47, "nearest_atoms": "4 N at 2.18–2.28 Å", "ang_off_its_site": 0.25, "host_atoms_that_moved_over_0.3_bonds": 0, "Lowdin_charge_e": 0.97, "moment_added_to_the_cell_muB": 0.0, "atoms": ["In 0.00 0.00 0.00", "N 0.10 -2.10 -0.55", "N 0.12 -0.07 2.19", "N 2.04 0.85 0.09", "N -1.84 0.79 -1.09", "Ga -1.74 0.74 2.27", "Ga 2.18 0.87 -1.81", "N -0.07 -0.16 -3.12", "Ga 0.02 -2.03 -2.52", "Ga 0.06 -1.99 2.70", "Ga -3.35 -0.20 -0.42", "Ga -1.56 -3.01 -0.08", "Ga 1.67 -3.03 0.30"]}, "in_the_perfect_crystal": {"nearest_atoms": "4 N at 2.11–2.12 Å", "ang_off_its_site": 0.01, "host_atoms_that_moved_over_0.3_bonds": 0, "Lowdin_charge_e": 0.99, "moment_added_to_the_cell_muB": 0.0, "relaxation_volume_from_the_cell's_pressure_ang3": 7.5, "atoms": ["In 0.00 0.00 0.00", "N -1.73 -1.00 -0.68", "N 1.73 -1.00 -0.68", "N 0.00 2.00 -0.68", "N 0.00 0.00 2.12", "N 0.00 0.00 -3.20", "Ga 1.62 -0.93 -2.61", "Ga -1.62 -0.93 -2.61", "Ga 0.00 1.87 -2.61", "Ga -1.61 -0.93 2.64", "Ga 1.61 -0.93 2.64", "Ga 1.62 -2.79 0.01", "Ga 0.00 1.86 2.64", "Ga -1.62 -2.79 0.01", "Ga 3.23 -0.01 0.01", "Ga -3.23 -0.01 0.01", "Ga -1.61 2.80 0.01", "Ga 1.61 2.80 0.01"]}}, "run_times": ["r²SCAN relaxation of the host alone in the dipole's cell, with a search for lower electronic states, in our DFT code (672 atoms): 1,044 s on 32 vCPUs (AMD EPYC).", "a search of a defect's sites and shapes, with the learned potential PET-MAD, 2 runs (672 atoms): 145 to 477 s each on 16 vCPUs (AMD EPYC, Intel Xeon).", "r²SCAN relaxation of the defect in the dipole's cell, with a search for lower electronic states, in our DFT code, 13 runs (672 atoms): 897 to 13,310 s each on 32 vCPUs (AMD EPYC, Intel Xeon).", "relaxations with a learned potential, and not DFT, 8 runs (672 atoms): 5 to 20 s each on one shared H100.", "r²SCAN relaxation of the defect in the dipole's cell, with a search for lower electronic states, in our DFT code, 2 runs (672 atoms): 101 to 115 s each on one H100.", "r²SCAN relaxation of the host after the guest has left, in the dipole's cell, with a search for lower electronic states, in our DFT code, 2 runs (672 atoms): 1,127 to 1,184 s each on 32 vCPUs (AMD EPYC).", "r²SCAN relaxation of the host after the guest has left, in the dipole's cell, with a search for lower electronic states, in our DFT code (672 atoms): 39 s on one H100.", "HSE06 single point of the defect in the dipole's cell, with a search for lower electronic states, in our DFT code, 3 runs (672 atoms): 83 to 86 s each on one H100.", "HSE06 single point of the host alone in the dipole's cell, with a search for lower electronic states, in our DFT code (672 atoms): 86 s on one H100.", "r²SCAN relaxation of carriers that the clean core traps, in the dipole's cell, with a search for lower electronic states, in our DFT code, 10 runs (672 atoms): 954 to 6,471 s each on 32 vCPUs (AMD EPYC, Intel Xeon).", "HSE06 single point of carriers that the clean core traps, in the dipole's cell, with a search for lower electronic states, in our DFT code, which lacked memory, which ended unfinished: 1,293 s on 60 vCPUs (Intel Xeon).", "HSE06 single point of carriers that the clean core traps, in the dipole's cell, with a search for lower electronic states, in our DFT code (672 atoms): 4,823 s on 32 vCPUs (Intel Xeon).", "dielectric-dependent r²SCAN hybrid single point of the defect in the dipole's cell, with a search for lower electronic states, in our DFT code (672 atoms): 107 s on one H100.", "dielectric-dependent r²SCAN hybrid single point of the host alone in the dipole's cell, with a search for lower electronic states, in our DFT code (672 atoms): 103 s on one H200.", "r²SCAN relaxation of the host alone in the perfect supercell, with a search for lower electronic states, in our DFT code (672 atoms): 531 s on 32 vCPUs (AMD EPYC).", "r²SCAN relaxation of the defect in the perfect supercell, with a search for lower electronic states, in our DFT code, 3 runs (672 atoms): 632 to 759 s each on 32 vCPUs (AMD EPYC).", "HSE06 single point of the defect in the perfect supercell, with a search for lower electronic states, in our DFT code (672 atoms): 79 s on one H200.", "HSE06 single point of the host alone in the perfect supercell, with a search for lower electronic states, in our DFT code (672 atoms): 81 s on one H100.", "dielectric-dependent r²SCAN hybrid single point of the defect in the perfect supercell, with a search for lower electronic states, in our DFT code (672 atoms): 107 s on one H200.", "dielectric-dependent r²SCAN hybrid single point of the host alone in the perfect supercell, with a search for lower electronic states, in our DFT code (672 atoms): 99 s on one H200."]}